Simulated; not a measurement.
{"formula": "BaSr3Ir", "space_group": "P2_1", "property": "orbital make-up of the electronic states", "method": {"name": "r²SCAN+rVV10, with Löwdin's projections of the states", "program": "our DFT code", "known_error": "In our tests on 61 crystals, our DFT code and VASP agreed within 0.05 eV on a centre and 1 point on a share nine times in ten, but another choice of orbitals often changes a share by 10 to 60% of itself, and typically moves a centre by 0.1 eV, or by 0.3 for an early metal's d and 0.7 for a metal's p."}, "notes": ["Our DFT code projects the states on free atoms' orbitals, made orthogonal by Löwdin's method, and our own script averages over energy, so counts and shares are approximate.", "A shell's centre is the mean energy of the middle 80% of its filled states, over all its element's atoms, and its marks are the means around their 10% and 90% points. Its count includes its share of the bonds, so a formally empty shell has one too.", "Energies are from the Fermi level, and states are counted down to −12 eV, or −17 for Ba 5p. A shell may have gaps between its marks, so its centre is a mean and needn't be a level. Weight in a distant band can pull a mark far out, and the centre too.", "Densities of states are of both spins, and are converged to about 5%, except beside narrow peaks and in dips. Those at the Fermi level are averaged over about 0.1 eV, so beside a steep edge they take in its tail.", "The rest of the states lies in shells that aren't named, such as most elements' outer s, or in no orbital, as between the atoms. Most metals' empty p shells aren't projected on, so their neighbours' counts and shares take in part of that weight.", "The empty d shells of Ba and Sr are projected on for the shares, and not for the counts.", "The d shells of Ba and Sr are wide enough to take in part of the neighbours' states, so their weight at the Fermi level can be too high.", "These states are calculated without spin–orbit coupling, which would split Ba 5p and Ir 5d."], "values": {"filled_shells": {"Ba 5p": {"electrons_per_atom": 6.0, "centre_eV": -14.12, "lower_mark_eV": -14.2, "upper_mark_eV": -14.0}, "Ir 5d": {"electrons_per_atom": 8.9, "centre_eV": -1.82, "lower_mark_eV": -2.0, "upper_mark_eV": -1.4}}, "states_at_the_fermi_level_per_eV_per_atom": 0.61, "mean_states_per_eV_per_atom_in_ranges_from_the_fermi_level": {"−1.5 to 0 eV": 0.71, "−0.3 to 0 eV": 0.69, "0 to 0.3 eV": 0.55, "0 to 1.5 eV": 1.02}, "shares_at_the_fermi_level_percent": {"Sr 4d": 49, "Ba 5d": 22, "Ir 5d": 4, "the rest": 25}, "states_at_the_fermi_level_per_eV_per_atom_of_its_element": {"Ba 5d": 0.67, "Sr 4d": 0.5, "Ir 5d": 0.13}}, "structure": {"cell": {"a": 7.368, "b": 7.115, "c": 8.672, "beta": 89.86}, "sites": [["Ba", "2a", 0.0835, 0, 0.3619], ["Sr", "2a", 0.0694, 0.0185, 0.8865], ["Sr", "2a", 0.4243, 0.5517, 0.3593], ["Sr", "2a", 0.43, 0.5371, 0.8878], ["Ir", "2a", 0.2448, 0.7829, 0.1293]], "relaxed_in": "r²SCAN+rVV10", "starting_structure": "a calculated one from the Open Quantum Materials Database"}, "ground_state": {"method": "r²SCAN+rVV10", "program": "our DFT code", "energy_above_hull_meV_per_atom": 16, "magnetic_order": "none"}, "notes_on_the_results": {"notes": ["Within 1.5 eV of the Fermi level the density of states, per eV and atom and averaged over about 0.1 eV, is highest (1.80) at +1.35 eV. Within 1.5 eV of the Fermi level it is lowest (0.34) at −0.95 eV."]}, "run_times": {"this_property": ["Our DFT code, r²SCAN+rVV10 single point with density of states, 2 runs (10 atoms, 100 k-points, 648-point k-mesh for the density of states): 96 to 97 s each on 16 vCPUs (AMD EPYC).", "Of these, the runs added for the analysis of the shells (methods run: r²SCAN+rVV10) used 26 vCPU-minutes.", "Of these, the runs added for the analysis of the Fermi level (methods run: r²SCAN+rVV10) used 26 vCPU-minutes.", "A calculation may also rest on runs that weren't added for it."]}}